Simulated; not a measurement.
{"series": "addition to dangling bonds, as the reaction changes (crystal: Si; face: (001)-2×1 with rebonded SB steps; cover of the other sites: none; at the two atoms of the upper terrace's last dimer (bare Si and bare Si))", "what_changes": "the reaction", "about": "These values are gathered from the members' own records, and the series may have further members that aren't given here. A pair of members is compared in the methods that have both. The methods disagree on it if two put it in opposite orders, each by more than any stated margin, and it's otherwise too close to tell if one is within that margin. Signs are counted likewise. A percentage is null where the mean size is within the margin. Agreement between methods doesn't show that they're right.", "quantities": [{"quantity": "the largest rise on the whole way from the reactants to the products, any desorption included, in eV", "methods_and_checks": ["Plane-wave PAW DFT on slabs in the DFT code, with no zero-point terms. A learned potential proposed the structures, r²SCAN+rVV10 converged them, and any other method is a single point on those. This sort of step missed our check against measurements. Against the measured activation energy of acetylene's sticking on Si(001), with zero-point terms added and the lowest of our mechanisms, r²SCAN+rVV10 was 0.50 eV too low (311% of its size). On the same structures the error was 0.48 eV (302%) in HSE06-D3(BJ), 0.41 eV (255%) in rev-vdW-DF2, 0.01 eV (6%) in RPBE. An apparent activation energy of sticking is only a rough measure of the saddle's energy from the gas. RPBE has no dispersion term, so can put a state that dispersion binds, as it does a large adsorbed molecule, far too high. The methods' agreement is therefore also counted without it."], "members": [{"member": "C₂H₂(g) → C₂H₂*", "note": "A path with no barrier was found. The rise from the adsorbed complex is unknown."}, {"member": "C₂H₄(g) → C₂H₄*", "note": "A path with no barrier was found. The rise from the adsorbed complex is unknown."}, {"member": "GeCl₂(g) → GeCl₂*", "note": "Its value was withheld."}, {"member": "GeH₂(g) → GeH₂*", "note": "No saddle was found. Its own record lists a doubt.", "r²SCAN+rVV10": 0.0}, {"member": "SiCl₂(g) → SiCl₂*", "note": "No saddle was found. Its own record lists a doubt.", "r²SCAN+rVV10": 0.0}, {"member": "SiHCl(g) → SiHCl*", "note": "No saddle was found. Its own record lists a doubt.", "r²SCAN+rVV10": 0.0}, {"member": "SiH₂(g) → SiH₂*", "note": "No saddle was found. Its own record lists a doubt.", "r²SCAN+rVV10": 0.0}]}, {"quantity": "the reaction energy, in eV", "methods_and_checks": ["Plane-wave PAW DFT on slabs in the DFT code, with no zero-point terms. A learned potential proposed the structures, r²SCAN+rVV10 converged them, and any other method is a single point on those. This sort of step missed our check against measurements. Against the measured activation energy of acetylene's sticking on Si(001), with zero-point terms added and the lowest of our mechanisms, r²SCAN+rVV10 was 0.50 eV too low (311% of its size). On the same structures the error was 0.48 eV (302%) in HSE06-D3(BJ), 0.41 eV (255%) in rev-vdW-DF2, 0.01 eV (6%) in RPBE. An apparent activation energy of sticking is only a rough measure of the saddle's energy from the gas. RPBE has no dispersion term, so can put a state that dispersion binds, as it does a large adsorbed molecule, far too high. The methods' agreement is therefore also counted without it."], "members": [{"member": "C₂H₂(g) → C₂H₂*", "note": "Its own record lists a doubt.", "r²SCAN+rVV10": -2.99, "HSE06-D3(BJ)": -3.07, "rev-vdW-DF2": -2.74, "RPBE": -2.38}, {"member": "C₂H₄(g) → C₂H₄*", "note": "Its own record lists a doubt.", "r²SCAN+rVV10": -2.29, "HSE06-D3(BJ)": -2.36, "rev-vdW-DF2": -2.04, "RPBE": -1.64}, {"member": "GeCl₂(g) → GeCl₂*", "note": "Its own record lists a doubt.", "r²SCAN+rVV10": -1.75, "HSE06-D3(BJ)": -1.82, "rev-vdW-DF2": -1.36, "RPBE": -0.97}, {"member": "GeH₂(g) → GeH₂*", "note": "Its own record lists a doubt.", "r²SCAN+rVV10": -3.11, "HSE06-D3(BJ)": -3.08, "rev-vdW-DF2": -2.67, "RPBE": -2.37}, {"member": "SiCl₂(g) → SiCl₂*", "note": "Its own record lists a doubt.", "r²SCAN+rVV10": -2.68, "HSE06-D3(BJ)": -2.73, "rev-vdW-DF2": -2.24, "RPBE": -1.87}, {"member": "SiHCl(g) → SiHCl*", "note": "Its own record lists a doubt.", "r²SCAN+rVV10": -3.23, "HSE06-D3(BJ)": -3.23, "rev-vdW-DF2": -2.79, "RPBE": -2.49}, {"member": "SiH₂(g) → SiH₂*", "note": "Its own record lists a doubt.", "r²SCAN+rVV10": -3.71, "HSE06-D3(BJ)": -3.69, "rev-vdW-DF2": -3.29, "RPBE": -3.05}], "agreement": {"margin": 0.03, "all methods but RPBE": {"on_each_member's_sign": {"agree": 7, "disagree": 0}, "on_each_pair's_order": {"agree": 20, "disagree": 1}}, "all methods": {"on_each_member's_sign": {"agree": 7, "disagree": 0}, "on_each_pair's_order": {"agree": 20, "disagree": 1}}, "HSE06-D3(BJ) against r²SCAN+rVV10": {"on_each_member's_sign": {"agree": 7, "disagree": 0}, "on_each_pair's_order": {"agree": 20, "disagree": 0, "too_close_to_tell": 1}, "mean_difference": -0.0314, "mean_absolute_difference_as_percent_of_the_mean_size": 1.6, "mean_absolute_difference_in_changes_between_members_as_percent_of_their_mean_size": 7.1}, "rev-vdW-DF2 against r²SCAN+rVV10": {"on_each_member's_sign": {"agree": 7, "disagree": 0}, "on_each_pair's_order": {"agree": 20, "disagree": 1}, "mean_difference": 0.376, "mean_absolute_difference_as_percent_of_the_mean_size": 13.3, "mean_absolute_difference_in_changes_between_members_as_percent_of_their_mean_size": 12.2}, "RPBE against r²SCAN+rVV10": {"on_each_member's_sign": {"agree": 7, "disagree": 0}, "on_each_pair's_order": {"agree": 20, "disagree": 0, "too_close_to_tell": 1}, "mean_difference": 0.713, "mean_absolute_difference_as_percent_of_the_mean_size": 25.3, "mean_absolute_difference_in_changes_between_members_as_percent_of_their_mean_size": 11.5}}}]}